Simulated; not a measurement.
{"fragment": "SiBr2Cl2", "formula": "SiBr2Cl2", "face": "TaSi₂(10-12)", "about": "Part of a network of reactions for the thermal atomic layer deposition of TaSi2 on itself. The slab was cut from the crystal at rev-vdW-DF2's lattice (a = 4.800, c = 6.586 Å), and is 7.6 Å thick, with its lowest 52% of atoms held and Si outermost. In rev-vdW-DF2 it had the lowest surface energy of 24 endings of 6 low-index faces that aren't polar, each in its smallest cell, at chemical potentials midway between those of the film's equilibria with its two neighbouring solids. In rev-vdW-DF2's tests of this slab with Cl, CO and an adatom, a finer k-mesh than the energies' moved an energy of adsorption by up to 0.009 eV (0.6%), a wider cell (where the site was the same) by 0.01 eV (0.7%), and more held layers by 0.06 eV (3.8%), where the percentages are of those energies' mean size.", "method": "Plane-wave PAW DFT. rev-vdW-DF2 made the structures and vibrations, from starts that learned potentials proposed, and r²SCAN+rVV10, optB88-vdW and RPBE are single points on those structures. optB88-vdW is close kin to rev-vdW-DF2, so their agreement shows little, and RPBE has no dispersion, so it binds large fragments too weakly. A star marks what is adsorbed. Each fragment is alone in its cell on a clean face, where a film that grows is crowded and rough. Energies are electronic, with no zero-point energy unless they say so. The slab is Ta27Si60, with its lowest 45 atoms held, in a cell of 1.53 nm² by 27.5 Å, with a dipole correction. Its k-mesh is 2×2 shifted for structures and 3×3 shifted for energies, which are extrapolated from a Gaussian smearing of 0.2 eV. Each energy had a search for lower electronic states. rev-vdW-DF2's also tested for a magnet, and the other methods have spin only where it found one. Free molecules and solids were relaxed in rev-vdW-DF2 too, in cells and meshes of their own, and each method has one cutoff for them and the slab. Atoms count as bonded within 1.22 times the sum of their covalent radii plus 0.1 Å, and hollows of different stacking aren't told apart. Wavenumbers are with the slab held still, so by the reduced mass the stretch of a bond to one of its atoms is too low, by up to about half where that atom is much the lighter.", "search": "The learned potential PET-MAD relaxed 112 starts, which were made by bringing the free molecule down onto the face, so a form that lies behind a barrier isn't among them. It then tried 96 changes to the lowest. Another learned potential relaxed 144 more starts. DFT relaxed 5 of the proposed structures.", "known_errors": ["Against 9 binding energies of H, O and small molecules on Ru, Rh and Ir, derived from measurements, the mean absolute error was 0.33 eV (29% of the mean size) in rev-vdW-DF2, 0.49 (43%) in r²SCAN+rVV10, 0.33 (29%) in optB88-vdW and 0.29 (25%) in RPBE. In rev-vdW-DF2, all of them were too strong. RPBE's error is mostly that of NH₃ and two alkanes, which it binds too weakly or not at all. In rev-vdW-DF2, 7 differences between them of over 0.2 eV (0.61 on average) were 25% off, and 100% had the right sign. So rev-vdW-DF2 missed our pass mark (0.2 eV and 25%, with differences under 50% off and 85% right in sign). Trends between faces are barely tested. No measured case had a halogen, a precursor or a large ligand, or was on Mo or a compound.", "A random 75 early fragments were searched again, about three times as hard and from another seed. In rev-vdW-DF2 that found a state over 0.1 eV lower (3% of a mean formation energy) in 6 of them, by at most 0.8 eV. The larger ones among them had had about 50 to 65 starts on PET-MAD, where later ones have 112."], "adsorption_energy_eV": {"reaction": "SiBr2Cl2(g) → SiBr2Cl2*", "rev-vdW-DF2": -0.48, "r²SCAN+rVV10": -0.49, "optB88-vdW": -0.59, "RPBE": 0.25, "range": "0.84 eV, 186% of their mean size (0.11 eV without RPBE)", "signs": "differ, but only by RPBE's"}, "formation_energy_eV": {"reaction": "2 HCl(g) + SiH4(g) + 2 HBr(g) → SiBr2Cl2* + 4 H2(g)", "rev-vdW-DF2": -3.54, "r²SCAN+rVV10": -3.7, "optB88-vdW": -3.76, "RPBE": -2.43, "range": "1.33 eV, 40% of their mean size (0.22 eV without RPBE)", "signs": "agree"}, "desorption": {"about": "Whole, by detailed balance with an ideal gas, assuming that every collision sticks with no barrier, on 15 sites a nm². It may react sooner. The adsorbate's atoms vibrate harmonically on a rigid slab, with imaginary modes and those under 50 cm⁻¹ raised to that, which understates the entropy of what is loosely bound.", "°C": [200, 300, 400], "rev-vdW-DF2_zero_point_change_on_adsorbing_eV": 0.02, "free_energy_of_adsorption_at_10_Pa_eV": {"rev-vdW-DF2": [0.83, 1.09, 1.34], "r²SCAN+rVV10": [0.82, 1.07, 1.33], "optB88-vdW": [0.71, 0.97, 1.22]}, "log10_rate_constant_per_s": {"rev-vdW-DF2": [12.5, 13.2, 13.7], "r²SCAN+rVV10": [12.4, 13.1, 13.6], "optB88-vdW": [11.3, 12.2, 12.8], "range": [1.2, 1.0, 0.9]}, "unbound_at_this_structure_or_too_weakly_bound_for_a_rate_in": ["RPBE"]}, "in_rev-vdW-DF2": {"bonded": "no bond to the slab", "bonds_to_the_slab_Å": "none, and the nearest contact is 3.66 Å", "own_bonds_Å": {"Cl1–Si2": 2.04, "Si2–Cl3": 2.04, "Si2–Br4": 2.21, "Si2–Br5": 2.21}, "bader_charge_e": -0.04, "bader_charges_e": {"Cl1": -0.71, "Si2": 2.68, "Cl3": -0.73, "Br4": -0.63, "Br5": -0.64}, "work_function_eV": {"clean": 4.94, "with_it": 4.85}, "largest_move_of_a_slab_atom_Å": 0.02, "wavenumbers_cm-1": "7 10 15 26 27 31 101 112 161 168 169 303 467 537 580", "poses_and_their_eV_above_it_on_the_structures_mesh": [["no bond to the slab", 0.0], ["no bond to the slab", 0.02]], "structure_Å": "Cl1 0.00 0.00 5.67; Si2 -0.08 0.24 3.65; Cl3 -0.05 -1.60 2.75; Br4 1.68 1.40 2.97; Br5 -1.93 1.29 3.08"}, "run_times": ["a search for a fragment's poses with the learned potential PET-MAD (92 atoms): 923 s on 16 vCPUs (AMD EPYC).", "relaxations with a learned potential, and not DFT (92 atoms): 18 s on one shared H100.", "rev-vdW-DF2 relaxation of a slab, 6 runs (87 to 92 atoms): 36 to 540 s each on 16 vCPUs (AMD EPYC).", "rev-vdW-DF2 single point on a slab, with a search for lower electronic states, 3 runs (87 to 92 atoms): 43 to 578 s each on 16 vCPUs (AMD EPYC).", "r²SCAN+rVV10 single point on a slab, with a search for lower electronic states, 2 runs (87 to 92 atoms): 309 to 371 s each on 16 vCPUs (AMD EPYC).", "optB88-vdW single point on a slab, with a search for lower electronic states, 2 runs (87 to 92 atoms): 106 to 135 s each on 16 vCPUs (AMD EPYC).", "RPBE single point on a slab, with a search for lower electronic states, 2 runs (87 to 92 atoms): 67 to 107 s each on 16 vCPUs (AMD EPYC).", "rev-vdW-DF2 force constants of an adsorbate by finite differences in the DFT code (92 atoms): 1,174 s on 16 vCPUs (AMD EPYC)."]}